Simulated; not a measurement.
{"formula": "Ba3RhSn3", "space_group": "C2/m", "property": "plasma frequency and Fermi velocity", "method": {"name": "r²SCAN", "program": "The DFT code and BoltzTraP2 26.3.1", "known_error": "In our tests on 28 metals, its plasma frequencies missed the measured ones by 13% in the median and were mostly too high, most of all in the magnets Fe and FeSn, at 1.7 and 2.6 times the measured."}, "notes": ["BoltzTraP2 interpolated the bands from 314 irreducible k-points. The sums over the Fermi surface are at 300 K, without spin–orbit coupling. The plasma frequency is Drude's, unscreened. All electrons are taken to have one mean free path λ, which isn't calculated. Correlations that make electrons heavier are left out."], "structure": {"cell": {"a": 12.507, "b": 4.973, "c": 16.336, "beta": 109.46}, "sites": [["Ba", "4i", 0.009, 0, 0.3882], ["Ba", "4i", 0.1003, 0, 0.918], ["Ba", "4i", 0.2436, 0, 0.2336], ["Rh", "4i", 0.2639, 0, 0.6053], ["Sn", "4i", 0.3101, 0, 0.4567], ["Sn", "4i", 0.3948, 0, 0.922], ["Sn", "4i", 0.4488, 0, 0.7538]], "relaxed_in": "r²SCAN", "starting_structure": "a calculated one from the Alexandria database"}, "values": {"plasma_frequency_eV": 2.18, "rms_fermi_velocity_1e5_m_per_s": 3.82, "resistivity_times_mean_free_path_1e-16_ohm_m2": 43.4, "lowest_plasma_frequency_eV": 1.17, "highest_plasma_frequency_eV": 2.82, "resistivity_times_mean_free_path_along_best_axis_1e-16_ohm_m2": 25.2, "resistivity_times_mean_free_path_along_worst_axis_1e-16_ohm_m2": 109}, "ground_state": {"method": "r²SCAN", "program": "dft", "energy_above_hull_meV_per_atom": 64, "magnetic_order": "none"}, "notes_on_the_results": {"notes": ["The plasma frequency is 2.82 eV along b, 2.21 at 3° from the normal to the ab plane and 1.17 at 3° from a, with a root mean square of 2.18. On their own k-mesh, these sums have 0.43 states per eV and atom at the Fermi level.", "The resistivity times λ is 25.2 × 10⁻¹⁶ Ω m² along b, 49.4 at 5° from the normal to the ab plane and 109 at 5° from a, with a harmonic mean of 43.4."]}, "run_times": {"this_property": ["r²SCAN single point with band energies, 5 runs (14 atoms, 120 k-points): from 17 s (bands at 43 k-points) to 77 s (bands at 314 k-points) on 16 vCPUs, summing to 3.6 min.", "BoltzTraP2, band interpolation and Boltzmann transport, 3 runs (14 atoms, 7 bands): from 2 s (43 irreducible k-points) to 4 s (314 irreducible k-points) on 4 vCPUs (AMD EPYC), summing to 10 s.", "Together these used 58 vCPU-minutes."]}}